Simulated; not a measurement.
{"property": "how strain changes a point defect's energies", "host": "bcc Mo", "formula": "Mo", "defect": "S on a site of Mo", "symbol": "S_Mo", "method": "Plane-wave PAW DFT, in a supercell of 128 sites with 6×6×6 k-points, Methfessel–Paxton smearing of 0.2 eV and the defect's own symmetry, at 0 K and without vibrations, dispersion or spin–orbit coupling. It started on that site and was rattled and relaxed, and no other site was searched. PBEsol relaxed the atoms to 0.005 eV/Å without strain, and to 0.01 at each strain of the series. r²SCAN and RPBE each moved the atoms again, without strain. Each method has its own lattice and elastic constants, and its cutoff's middle is 390 eV in PBEsol, 450 eV in r²SCAN and 390 eV in RPBE. Each relaxed cell was searched for lower electronic states of that symmetry. A strained one starts from the unstrained structure and magnetic order, so another form may come lower under strain. Dipoles come from the stress less the perfect supercell's, averaged over the defect's own symmetry.", "known_error": "On about 4×4×4 k-points the main method (PBEsol, or RPBE in Fe, Co and Ni) missed 63 measured volumes of solutes and vacancies in elemental metals by just over 25% of their mean size on average, with every clear sign right, which narrowly fails a mark that was set beforehand. It was worst in iron and for both vacancies that were checked, whose contractions came out about twice the measured ones. No compound was checked. The series' departures from straight lines depend on the k-mesh, and are unsure.", "definitions": "Strain and stress are positive in tension. The conventional cell's a lies along x and its b in the plane of x and y, and tensors are listed as xx, yy, zz, yz, xz and xy. The elastic dipole is minus the formation energy's slope in the strain, with the atoms' chemical potentials fixed. The relaxation volume is that energy's slope in the pressure, where 1 Å³ is 6.24 meV/GPa. It's the crystal's change of volume at a fixed number of sites. An atom's listed neighbours are only its nearest, and may leave out bonds that are over about a tenth longer. Under biaxial strain the crystal is a film on the named plane with a free face, and under uniaxial stress a bar along the named direction with free sides, both by linear elasticity. Slopes are for the printed orientation under each equivalent plane or direction. The series takes at each sign the one that lowers the energy most, as if the defect could turn.", "notes": ["In PBEsol the program doubted the state or energy of the defect (unfinished search for lower states)."], "host_crystal": {"space_group": "Im-3m", "a_b_c_Å": {"PBEsol": [3.13, 3.13, 3.13], "r²SCAN": [3.151, 3.151, 3.151], "RPBE": [3.175, 3.175, 3.175]}, "volume_per_atom_Å3": {"PBEsol": 15.33, "r²SCAN": 15.64, "RPBE": 16.0}, "bulk_modulus_GPa": {"PBEsol": 280, "r²SCAN": 272, "RPBE": 249}, "elastic_constants_in_PBEsol_GPa": {"C11": 498, "C12": 171, "C44": 106}}, "structure_in_PBEsol": {"point_group_within_0.04_Å": "4mm", "in_words": "One S has 4 Mo at 2.58 Å and 4 Mo at 2.78 to 2.79 Å, and lies 0.16 Å from a site of Mo, which in the perfect crystal has 8 neighbours at a mean 2.71 Å.", "nearest_atoms_Å": ["S 0.00 0.00 0.00", "Mo -1.54 -1.39 1.54", "Mo -1.54 -1.39 -1.54", "Mo 1.54 -1.39 -1.54", "Mo 1.54 -1.39 1.54", "Mo 1.55 1.71 -1.55", "Mo -1.55 1.71 -1.55", "Mo 1.55 1.71 1.55", "Mo -1.55 1.71 1.55"]}, "elastic_dipole_eV": {"PBEsol": [-6.2, -6.4, -6.2, 0.0, 0.0, 0.0], "r²SCAN": [-5.0, -5.4, -5.0, 0.0, 0.0, 0.0], "RPBE": [-3.7, -4.3, -3.7, 0.0, 0.0, 0.0]}, "relaxation_volume_Å3": {"PBEsol": -3.6, "r²SCAN": -3.0, "RPBE": -2.5}, "slopes_of_the_formation_energy": {"meV_per_%_of_biaxial_strain": {"(1 1 0), (1 -1 0), (0 1 -1), (0 1 1)": {"PBEsol": 68, "r²SCAN": 56, "RPBE": 41}, "(1 0 -1), (1 0 1)": {"PBEsol": 70, "r²SCAN": 60, "RPBE": 47}}, "meV_per_%_of_strain_under_uniaxial_stress": {"[1 0 0], [0 0 1]": {"PBEsol": 30, "r²SCAN": 24, "RPBE": 17}, "[0 1 0]": {"PBEsol": 32, "r²SCAN": 30, "RPBE": 24}}}, "agreement_of_the_methods": "Each of the defect's volumes and slopes has 3 methods. Of the 5 that aren't close to zero, they agree on every sign, and their range is a median 34% of the largest size.", "series_in_PBEsol": {"hydrostatic_pressure": {"volume_change_%": [-1.5, 0.0, 1.5], "pressure_GPa": [4.34, 0.0, -4.06], "defect": {"change_in_formation_energy_meV": [-105, 0, 84], "mean_distance_from_S_to_its_8_nearest_Mo_Å": [2.661, 2.683, 2.709]}}, "biaxial_strain_on_(1 1 0)_unless_another_is_named": {"strain_%": [-2.0, -1.0, 0.0, 1.0, 2.0], "stress_GPa": [-10.17, -4.84, 0.0, 4.36, 8.28], "volume_change_per_unit_strain": 1.09, "defect": {"plane": ["(1 0 -1)", "(1 0 -1)", null, "(1 1 0)", "(1 1 0)"], "change_in_formation_energy_meV": [-209, -87, 0, 38, 31], "mean_distance_from_S_to_its_8_nearest_Mo_Å": [2.653, 2.666, 2.683, 2.703, 2.721]}}, "uniaxial_stress_along_[1 0 0]_unless_another_is_named": {"strain_%": [-1.0, 0.0, 1.0], "stress_GPa": [-4.2, 0.0, 4.0], "volume_change_per_unit_strain": 0.49, "defect": {"direction": ["[0 1 0]", null, "[1 0 0]"], "change_in_formation_energy_meV": [-42, 0, 21], "mean_distance_from_S_to_its_8_nearest_Mo_Å": [2.676, 2.683, 2.692]}}}, "run_times": ["PBEsol relaxation, in the DFT code (128 atoms): 135 s on 32 vCPUs (AMD EPYC).", "PBEsol relaxation and search for lower states of the perfect supercell, in the DFT code (128 atoms): 113 s on 32 vCPUs (AMD EPYC).", "PBEsol relaxation and search for lower states, in the DFT code, in which at least one calculation stopped for want of memory, 2 runs (128 atoms): 378 to 2,800 s each on 32 vCPUs (AMD EPYC, Intel Xeon).", "PBEsol relaxations and searches for lower states under strain of the perfect supercell, in the DFT code, 5 runs (128 atoms): 189 to 1,967 s each on 32 vCPUs (AMD EPYC).", "PBEsol relaxations and searches for lower states under strain, in the DFT code, in which at least one calculation stopped for want of memory, 6 runs (128 atoms): 281 to 11,024 s each on 32 vCPUs (AMD EPYC, Intel Xeon).", "r²SCAN relaxation and search for lower states of the perfect supercell, in the DFT code (128 atoms): 97 s on 32 vCPUs (AMD EPYC).", "r²SCAN relaxation and search for lower states, in the DFT code (128 atoms): 1,911 s on 32 vCPUs (Intel Xeon).", "RPBE relaxation and search for lower states of the perfect supercell, in the DFT code (128 atoms): 63 s on 32 vCPUs (AMD EPYC).", "RPBE relaxation and search for lower states, in the DFT code (128 atoms): 1,369 s on 32 vCPUs (Intel Xeon)."]}